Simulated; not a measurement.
{"series": "HMe-amd* (HMe-amd is N,N'-dimethylacetamidine, C4H10N2), on the clean faces of conductors", "what_changes": "the face", "about": "These values are gathered from the members' own records, and the series may have further members that aren't given here. A pair of members is compared in the methods that have both. The methods disagree on it if two put it in opposite orders, each by more than any stated margin, and it's otherwise too close to tell if one is within that margin. Signs are counted likewise. A percentage is null where the mean size is within the margin. Agreement between methods doesn't show that they're right.", "quantities": [{"quantity": "the energy of HMe-amd(g) → HMe-amd*, in eV", "methods_and_checks": ["Plane-wave PAW DFT. rev-vdW-DF2 made the structures and vibrations, from starts that learned potentials proposed, and r²SCAN+rVV10, optB88-vdW and RPBE are single points on those structures. optB88-vdW is close kin to rev-vdW-DF2, so their agreement shows little, and RPBE has no dispersion, so it binds large fragments too weakly. A star marks what is adsorbed. Each fragment is alone in its cell on a clean face, where a film that grows is crowded and rough. Energies are electronic, with no zero-point energy unless they say so. Against 9 binding energies of H, O and small molecules on Ru, Rh and Ir, derived from measurements, the mean absolute error was 0.33 eV (29% of the mean size) in rev-vdW-DF2, 0.49 (43%) in r²SCAN+rVV10, 0.33 (29%) in optB88-vdW and 0.29 (25%) in RPBE. In rev-vdW-DF2, all of them were too strong. RPBE's error is mostly that of NH₃ and two alkanes, which it binds too weakly or not at all. In rev-vdW-DF2, 7 differences between them of over 0.2 eV (0.61 on average) were 25% off, and 100% had the right sign. So rev-vdW-DF2 missed our pass mark (0.2 eV and 25%, with differences under 50% off and 85% right in sign). Trends between faces are barely tested. No measured case had a halogen, a precursor or a large ligand, or was on Mo or a compound."], "members": [{"member": "Al₃Sc(111)", "rev-vdW-DF2": -1.73, "r²SCAN+rVV10": -1.84, "optB88-vdW": -1.8, "RPBE": -0.23}, {"member": "Co(0001)", "rev-vdW-DF2": -1.53, "r²SCAN+rVV10": -1.77, "optB88-vdW": -1.52, "RPBE": 0.25}, {"member": "CoAl(110)", "rev-vdW-DF2": -1.85, "r²SCAN+rVV10": -2.18, "optB88-vdW": -1.8, "RPBE": -0.22}, {"member": "CoSi(100)", "rev-vdW-DF2": -1.91, "r²SCAN+rVV10": -2.16, "optB88-vdW": -1.91, "RPBE": -0.38}, {"member": "CoSi₂(110)", "rev-vdW-DF2": -1.89, "r²SCAN+rVV10": -2.12, "optB88-vdW": -2.0, "RPBE": -0.5}, {"member": "CoSi₂(111)", "rev-vdW-DF2": -1.53, "r²SCAN+rVV10": -1.74, "optB88-vdW": -1.56, "RPBE": -0.54}, {"member": "CsCl-type RuSi(110)", "rev-vdW-DF2": -1.33, "r²SCAN+rVV10": -1.47, "optB88-vdW": -1.35, "RPBE": -0.16}, {"member": "Cu(111)", "rev-vdW-DF2": -1.0, "r²SCAN+rVV10": -1.24, "optB88-vdW": -1.09, "RPBE": 0.1}, {"member": "Ir(111)", "rev-vdW-DF2": -2.24, "r²SCAN+rVV10": -2.64, "optB88-vdW": -2.17, "RPBE": -0.35}, {"member": "IrAl(110)", "rev-vdW-DF2": -1.66, "r²SCAN+rVV10": -1.83, "optB88-vdW": -1.68, "RPBE": -0.07}, {"member": "IrSi(011)", "rev-vdW-DF2": -2.22, "r²SCAN+rVV10": -2.53, "optB88-vdW": -2.23, "RPBE": -1.15}, {"member": "MnP-type RhSi(011)", "rev-vdW-DF2": -2.08, "r²SCAN+rVV10": -2.3, "optB88-vdW": -2.13, "RPBE": -1.05}, {"member": "Ni(111)", "rev-vdW-DF2": -1.62, "r²SCAN+rVV10": -1.88, "optB88-vdW": -1.64, "RPBE": 0.19}, {"member": "NiAl(100)", "rev-vdW-DF2": -3.2, "r²SCAN+rVV10": -3.46, "optB88-vdW": -3.29, "RPBE": -1.73}, {"member": "NiAl(110)", "rev-vdW-DF2": -1.34, "r²SCAN+rVV10": -1.57, "optB88-vdW": -1.37, "RPBE": 0.29}, {"member": "NiSi(010)", "rev-vdW-DF2": -2.33, "r²SCAN+rVV10": -2.72, "optB88-vdW": -2.34, "RPBE": -0.75}, {"member": "NiSi(111)", "rev-vdW-DF2": -2.46, "r²SCAN+rVV10": -2.82, "optB88-vdW": -2.48, "RPBE": -0.95}, {"member": "NiSi₂(111)", "rev-vdW-DF2": -1.44, "r²SCAN+rVV10": -1.63, "optB88-vdW": -1.49, "RPBE": -0.43}, {"member": "Ni₂Al₃(10-11)", "rev-vdW-DF2": -2.61, "r²SCAN+rVV10": -2.79, "optB88-vdW": -2.69, "RPBE": -1.27}, {"member": "Rh(111)", "rev-vdW-DF2": -2.05, "r²SCAN+rVV10": -2.4, "optB88-vdW": -2.04, "RPBE": -0.2}, {"member": "RhAl(110)", "rev-vdW-DF2": -1.38, "r²SCAN+rVV10": -1.56, "optB88-vdW": -1.43, "RPBE": 0.25}, {"member": "RuAl(100)", "rev-vdW-DF2": -1.97, "r²SCAN+rVV10": -1.92, "optB88-vdW": -2.1, "RPBE": -0.7}, {"member": "RuAl(110)", "rev-vdW-DF2": -2.07, "r²SCAN+rVV10": -2.29, "optB88-vdW": -2.03, "RPBE": -0.43}, {"member": "ScSi(010)", "rev-vdW-DF2": -1.67, "r²SCAN+rVV10": -1.73, "optB88-vdW": -1.81, "RPBE": -0.56}, {"member": "δ-Ni₂Si(100)", "rev-vdW-DF2": -1.99, "r²SCAN+rVV10": -2.24, "optB88-vdW": -2.01, "RPBE": -0.72}, {"member": "θ-CuAl₂(001)", "rev-vdW-DF2": -2.12, "r²SCAN+rVV10": -2.33, "optB88-vdW": -2.24, "RPBE": -0.78}, {"member": "θ-CuAl₂(101)", "rev-vdW-DF2": -1.49, "r²SCAN+rVV10": -1.78, "optB88-vdW": -1.54, "RPBE": -0.5}], "agreement": {"margin": 0.05, "all methods but RPBE": {"on_each_member's_sign": {"agree": 27, "disagree": 0}, "on_each_pair's_order": {"agree": 304, "disagree": 13, "too_close_to_tell": 34}}, "all methods": {"on_each_member's_sign": {"agree": 22, "disagree": 5}, "on_each_pair's_order": {"agree": 248, "disagree": 68, "too_close_to_tell": 35}}, "r²SCAN+rVV10 against rev-vdW-DF2": {"on_each_member's_sign": {"agree": 27, "disagree": 0}, "on_each_pair's_order": {"agree": 318, "disagree": 4, "too_close_to_tell": 29}, "mean_difference": -0.231, "mean_absolute_difference_as_percent_of_the_mean_size": 12.5, "mean_absolute_difference_in_changes_between_members_as_percent_of_their_mean_size": 20.6}, "optB88-vdW against rev-vdW-DF2": {"on_each_member's_sign": {"agree": 27, "disagree": 0}, "on_each_pair's_order": {"agree": 317, "disagree": 3, "too_close_to_tell": 31}, "mean_difference": -0.0381, "mean_absolute_difference_as_percent_of_the_mean_size": 2.7, "mean_absolute_difference_in_changes_between_members_as_percent_of_their_mean_size": 11.7}, "RPBE against rev-vdW-DF2": {"on_each_member's_sign": {"agree": 22, "disagree": 5}, "on_each_pair's_order": {"agree": 262, "disagree": 54, "too_close_to_tell": 35}, "mean_difference": 1.41, "mean_absolute_difference_as_percent_of_the_mean_size": 75.2, "mean_absolute_difference_in_changes_between_members_as_percent_of_their_mean_size": 63.3}}}]}